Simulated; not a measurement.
{"formula": "Bi2Fe4O9", "space_group": "Pbam", "property": "vacancy", "of": {"defect": "Fe vacancy", "site": ["Fe", "4e", 0, 0, 0.2592], "charge": 0}, "method": {"name": "r²SCAN+U (U = 2.5 eV on Fe) supercell, relaxed in a fixed cell", "program": "dft"}, "notes": ["It is in an antiferromagnetic supercell of 120 atoms that repeats every 12.1 Å.", "With a U, the energy of elemental Fe has a shift that is fitted to measured formation enthalpies.", "In the compound the chemical potential of Fe is at most its element's, and wherever it is lower, the vacancy costs less by as much.", "Only the neutral defect was calculated, though in a crystal with a gap a charged one may cost less.", "An element's sites are numbered in the order in which the structure lists them.", "The values leave out spin–orbit coupling.", "The remaining notes are on the crystal's structure and ground state.", "A non-collinear magnetic order, of which none was calculated, may be lower.", "In our tests on oxides, the gap in r²SCAN with a U missed measured ones by 0.5 eV on average, and was about as often too wide as too narrow.", "r²SCAN+U can choose the wrong magnetic order, or give one to a crystal that really has none."], "caution": "The crystal's structure or ground state is in some doubt; see the notes after the results.", "values": {"formation_energy_with_its_atom_put_in_its_element_eV": 7.19, "element_as": "Fe's fitted energy", "change_of_net_moment_muB": 4.0}, "structure": {"cell": {"a": 8.036, "b": 8.462, "c": 6.036}, "sites": [["Bi", "4g", 0.1796, 0.3245, 0], ["Fe", "4e", 0, 0, 0.2592], ["Fe", "4h", 0.1474, 0.6638, 0.5], ["O", "2d", 0, 0.5, 0.5], ["O", "4g", 0.1503, 0.0692, 0], ["O", "4h", 0.134, 0.0931, 0.5], ["O", "8i", 0.1304, 0.7938, 0.2415]], "relaxed_in": "r²SCAN+U (U = 2.5 eV on Fe)", "starting_structure": "a measured one from the Crystallography Open Database"}, "ground_state": {"method": "r²SCAN+U", "program": "dft", "energy_above_hull_meV_per_atom": 0, "magnetic_order": "antiferromagnetic"}, "notes_on_the_results": {"notes": ["Of the sites that DFT relaxed, the cheapest is Fe1.", "Relaxing moves the nearest atoms: 6 O by 0.14 to 0.32 Å outwards. The distances that shorten by 0.4 Å or more, to under 3.6 Å, are 2 Bi–O from 3.05 to 2.55 Å, 3 Bi–O from 3.66 to 3.23 Å and 1 O–O from 4.08 to 3.58 Å.", "The crystal's gap in r²SCAN+U is 2.60 eV, and the vacancy leaves 1.0 empty states in it, about 0.3 eV above the valence band, and 2.0 empty states in it, about 0.8 eV above the valence band, and 2.0 empty states in it, about 2.3 eV above the valence band. Further empty levels lie down to about 0.3 eV under the conduction band.", "If Fe's charge in the crystal is +3, as was assumed, its vacancy leaves three holes. A U can hold them on single atoms, so relaxations were started with them on chosen atoms, and with none chosen. In the lowest, they go partly to 1 Fe at 2.9 Å and 1 Fe at 3.1 Å from the empty site. The moment within those atoms' spheres is 3.1 to 3.3 μB, against 3.9 in the crystal. Of the three starts, two ended in that state. The start with none chosen ended with them partly on 1 Fe at 3.1 Å, 0.09 eV higher, and with a net moment of 2.0 μB in the cell against the lowest's 4.0. No start put a lone hole on a single anion. Other placements may be lower.", "A learned potential (PET-OMat) finds the crystal itself ready to distort, which may be its own error, so DFT started from the undistorted crystal. There was no general search for other minima, and one may be lower. Two further starting structures for DFT, on one of the sites, had a new bond between two of the vacancy's anions. Those gave no clearly lower form. Also relaxed: Fe2, 0.51 eV higher (its largest move is O's 0.94 Å and its shortest new contact is Bi–O at 2.61 Å); another Fe2, 0.57 eV higher (its largest move is O's 0.99 Å and its shortest new contact is O–O at 2.66 Å); Fe1 from a starting structure with bonded anions, 0.62 eV higher (its largest move is O's 0.88 Å and its shortest new contact is O–O at 1.48 Å).", "The remaining notes are on the crystal's structure and ground state.", "In its magnetic order, a distortion shifts atoms by up to 0.01 Å, which is averaged out in the structure that is given."]}, "run_times": {"this_property": ["The learned potential PET-OMat, relaxations of a supercell with a vacancy (119 atoms, 3 defect positions): 2.5 min on 16 vCPUs (AMD EPYC).", "r²SCAN+U relaxation in a fixed cell, 17 runs (4 k-points, spin-polarised): from 3.0 min (120 atoms, 7 steps) to 19 min (119 atoms, 21 steps) on 16 vCPUs (AMD EPYC), summing to 2.1 h.", "r²SCAN+U single point, 3 runs (spin-polarised): from 18 s (60 atoms, 8 k-points) to 5.4 min (119 atoms, 16 k-points) on 16 vCPUs (AMD EPYC), summing to 6.6 min.", "Together these used 37 vCPU-hours.", "Its runs, timed or not, include those on the perfect crystal, but not any shared ones behind its element's energy."]}}